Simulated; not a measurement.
{"formula": "RuIrO4", "space_group": "Cmmm", "property": "surface energy and work function", "of": {"face": "(1 1 0)", "terminations": ["O, with Ru at 0.86 Å beneath it as cut", "O, with Ir at 0.87 Å beneath it as cut"]}, "method": {"name": "r²SCAN on a slab", "program": "dft", "known_error": "In our r²SCAN tests on four faces of Fe and Ni, work functions were 0.25 to 1.0 eV too low, and Fe's mean surface energy matched measurement; other magnets' are untested."}, "notes": ["The slab was started in the crystal's magnetic order, and no other was tried at the face.", "The surface stress is rough: in our test on one face of a metal, it went from 0.8 to 1.9 N/m with the mesh and the thickness.", "The moments are sizes, for each element's outermost atoms, however deep those lie. Each is within a sphere whose radius is about 0.4 of its atom's shortest bond, so a change in that bond at the face changes the value by that alone.", "The cut breaks 7.1 Ir–O (1.96 Å) and 7.1 Ru–O (1.95 Å) bonds per nm², for the two new faces together.", "The slab's two sides differ, so its energy and stress are their means, and any pair of numbers is in the order of the terminations.", "The slab is bare and stoichiometric. A learned potential (PET-OMat) chose its cut and starting positions, from which r²SCAN relaxed it, with its middle held. A reconstruction may have been missed, and no other thickness was tried.", "The values leave out spin–orbit coupling.", "The remaining notes are on the crystal's structure and ground state.", "Without a U, r²SCAN can turn an insulating oxide or halide with moments into a metal.", "The magnetic orders were compared without spin–orbit coupling, which is strong on Ru, and can change which is lowest.", "r²SCAN can give a metal moments that are too large, or that the real one lacks, and can choose the wrong order."], "values": {"mean_surface_energy_J_per_m2": 2.08, "work_function_eV": [5.72, 6.1], "mean_tensile_surface_stress_averaged_over_directions_N_per_m": 2.3, "outer_atoms_move_out_from_slab_middle_A": [{"O": 0.09}, {"O": 0.09}], "moment_within_spheres_of_topmost_atoms_μB": [{"Ru": 0.97}, {"Ru": 0.58}], "their_moment_within_spheres_in_the_crystal_μB": [{"Ru": 0.5}, {"Ru": 0.5}]}, "structure": {"cell": {"a": 6.348, "b": 6.344, "c": 3.137}, "sites": [["Ru", "2a", 0, 0, 0], ["Ir", "2c", 0.5, 0, 0.5], ["O", "4h", 0.1919, 0, 0.5], ["O", "4i", 0, 0.307, 0]], "relaxed_in": "r²SCAN", "starting_structure": "a calculated one from the Open Quantum Materials Database", "slab": {"atoms": 36, "thickness_A": 13.4, "surface_cell": {"a": 5.48, "b": 5.48, "gamma": 69.8}}}, "ground_state": {"method": "r²SCAN", "program": "dft", "energy_above_hull_meV_per_atom": 0, "magnetic_order": "antiferromagnetic"}, "run_times": {"this_property": ["The learned potential PET-OMat, first guess at the structure, which DFT may not use (12 atoms): 9 s on 4 vCPUs (Intel Xeon).", "The learned potential PET-OMat, screening and relaxations of candidate slabs, 3 runs (at most 96 atoms): from 55 s (1 face) to 6.2 min (13 faces) on 16 vCPUs, summing to 8.3 min.", "r²SCAN relaxation in a fixed cell, 3 runs (spin-polarised, cell with vacuum): from 82 s (48 atoms, 36 k-points, 5 steps) to 3.5 min (48 atoms, 36 k-points, 12 steps) on 16 vCPUs (AMD EPYC), summing to 7.1 min.", "r²SCAN single point, 6 runs (spin-polarised): from 36 s (12 atoms, 1,500 k-points) to 3.7 min (36 atoms, 100 k-points, cell with vacuum) on 16 vCPUs (AMD EPYC), summing to 9.4 min.", "Together these used 6.6 vCPU-hours.", "These runs were for 3 cuts of its faces together."]}}